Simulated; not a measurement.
{"material": "amorphous SiO₂/largely crystalline HfO₂ with an oxide layer of 50% P and 50% V, at 10.9×10¹⁴ cations/cm²", "family": "thinner and thicker dipole layers between amorphous silica and largely crystalline hafnia", "design": {"dopant": "P", "codopant": "V", "share": 50, "cations": 12}, "added_cations_1e14_per_cm2": {"P": 5.44, "V": 5.44}, "method": "Learned potentials made this structure. NEP89 quenched the two films, and PET-MAD relaxed them, and then, with every mass set to 25 u, melted the middle of the stack at 5000 K, held it at 3200 K for 4.5 ps, cooled it to 1400 K in 9 ps and then to 100 K, and relaxed it. r²SCAN at 500 eV (PAW, Γ point, dipole correction) then relaxed it for up to 12 steps, towards 0.12 eV/Å. Atoms tagged 0 stayed where the potentials put them, and those tagged 2 moved as one body. The undoped stacks' and crystalline oxides' values were calculated beforehand in the DFT code, with the same PAW files. A threshold shift is the vacuum step of a blank, which is the same stack with a layer of HfO₂, less this stack's. In trials with P alone, at eight cations a cell, no chain of bonds joined the silica to the hafnia in 3 of 16 cells. The shift of such a cell is that of two separate faces with the oxide between them, and not of a bonded gate stack. The blank's layer has as many cations as this one. What HSE06 adds to the blank is taken from a blank with eight. No cell was tested for whether bonds still join the silica to the hafnia.", "check_against_measurements": "At this dose the method failed its check. With La, Al and Y, mean shifts from the blank were 0.37 V off, where predicting no shift gives 0.29, though the three came out in the measured order. From the stack with no layer, which wasn't the check's zero, they were 0.20 V off. The measured values were interpolated or scaled from other doses, and the other elements and quantities are unchecked at this one. No measured shift was compared for P. No measured shift was compared for V.", "limits": "There is no silicon channel, gate metal or fixed charge, and the layer was put at the interface by hand. The potentials have no explicit long-range electrostatics. PET-MAD's energies favour large dipoles more than r²SCAN's do, so it probably exaggerates differences between layers. The slab's free faces can set its gap. The melt's height is fixed by an assumed volume for each oxide, which the added thickness mostly repeats.", "note": "This is one small glass. Its step scatters from glass to glass by 0.6 to 1.2 V, depending on the layer, so only the mean of many is a prediction. A state's shares are as the DFT code divides it among the atoms, and another division would give other shares.", "zero_of_the_shifts": "The blank only adds HfO₂ to HfO₂, which should shift nothing, yet its vacuum step lies 0.41 ± 0.05 V from that of the stack with no layer, for an unknown cause. So the zero of these shifts is unsure by about that much, and those from the blank were mostly more negative than the measured ones.", "r2SCAN": {"vacuum_step_hafnia_less_silica_eV": -1.113, "slab_gap_eV": 1.516, "highest_filled_state_shares": {"O": 0.94, "Si": 0.0, "Hf": 0.05, "V": 0.0, "P": 0.0}, "lowest_empty_state_shares": {"O": 0.22, "Si": 0.0, "Hf": 0.03, "V": 0.75, "P": 0.0}, "threshold_shift_V": 0.001, "largest_force_left_eV_per_angstrom": 0.09, "dopants": {"P": {"effective_coordination_number": 3.93, "oxygen_bond_angstrom": 1.535, "share_of_its_oxygens_on_Si": 0.05, "share_of_its_oxygens_on_Hf": 0.36}, "V": {"effective_coordination_number": 3.91, "oxygen_bond_angstrom": 1.737, "share_of_its_oxygens_on_Si": 0.12, "share_of_its_oxygens_on_Hf": 0.31}}, "Si_O_Si_bridges": 46, "oxygens_on_one_Si": 4, "O_O_bonds": 0}, "structure_from_the_learned_potentials": {"cell_angstrom": [10.5, 10.5, 32.0], "elements": "O O O Si O Si Si Si O O O O O O Si O Si Si O O O O O O Si O Si O O Si Si Si O Si O O O Si Si O O O O O O O O Si O O O Si O Si O O O O O O Si O Si O Si O Si O Si O Si O O O O O O O Hf O O O O O O Hf Hf Hf O Hf O Hf O O Hf O O O O O O O O O O Hf O O Hf O O O O Hf O Hf Hf O O O O Hf O Hf O O Hf O O O Hf Hf O O Hf Hf Hf Hf O Hf Hf O O Hf O O O O V O O P O O O O V P O O P O O O V O O P P O O V O V O V O O O O O O O O O P", "tags": "101000111111111001111000110001010101111100111011101011100000001001110000112112112122122211111222121211211222112211112222212112211111212222212221111111111111111111111111111111111111111111", "positions_angstrom": [[5.307, 7.831, 11.553], [4.009, 0.845, 5.805], [9.634, 2.109, 13.056], [4.506, 9.771, 5.92], [3.148, 3.468, 6.272], [2.521, 4.906, 6.868], [3.118, 4.826, 9.789], [8.798, 3.026, 9.298], [6.255, 10.338, 12.395], [9.881, 6.452, 11.46], [8.534, 4.251, 12.297], [0.87, 8.204, 10.2], [1.611, 5.305, 10.185], [7.455, 6.038, 10.687], [5.445, 1.23, 12.328], [4.399, 2.02, 8.165], [7.486, 9.611, 6.111], [4.104, 1.951, 9.774], [3.91, 0.931, 12.744], [3.157, 0.68, 10.197], [7.742, 8.273, 11.981], [7.993, 0.663, 5.97], [10.472, 0.589, 6.354], [8.596, 8.468, 5.697], [6.397, 9.042, 11.463], [4.405, 5.556, 10.477], [9.773, 7.464, 6.253], [3.448, 8.718, 5.208], [9.188, 4.302, 8.382], [2.768, 0.401, 11.749], [3.411, 1.947, 6.867], [7.272, 4.557, 11.341], [0.634, 7.739, 5.363], [9.842, 3.37, 12.051], [2.069, 1.305, 7.525], [1.441, 1.201, 12.213], [1.874, 6.842, 12.165], [8.532, 7.234, 11.012], [0.84, 5.735, 11.568], [7.412, 3.477, 10.084], [2.666, 6.396, 6.16], [0.243, 10.16, 8.75], [8.852, 8.275, 9.813], [3.236, 3.266, 10.144], [0.614, 4.335, 12.371], [9.349, 5.873, 6.18], [6.116, 9.662, 9.943], [2.169, 8.057, 11.105], [2.487, 9.343, 12.005], [8.902, 1.745, 8.248], [5.372, 1.851, 10.801], [9.834, 4.478, 6.893], [3.308, 7.81, 9.988], [6.077, 3.737, 13.915], [9.879, 2.826, 10.506], [1.863, 9.152, 7.049], [10.144, 7.732, 7.829], [6.03, 9.548, 5.338], [9.42, 3.087, 6.088], [0.948, 4.583, 7.042], [9.185, 1.55, 6.648], [3.348, 5.159, 8.226], [4.756, 7.11, 10.206], [7.209, 9.273, 7.674], [2.166, 7.961, 5.934], [6.093, 2.198, 13.428], [10.27, 8.649, 9.141], [6.073, 4.527, 12.464], [1.078, 0.036, 7.41], [4.611, 9.432, 7.517], [5.838, 8.989, 8.472], [5.655, 7.423, 8.86], [6.917, 9.789, 21.428], [10.427, 0.522, 19.43], [1.711, 4.25, 26.739], [4.581, 9.15, 20.272], [0.392, 7.698, 23.187], [4.15, 0.741, 26.789], [8.316, 0.607, 20.54], [8.367, 4.578, 22.391], [1.746, 2.504, 24.783], [3.137, 5.816, 19.315], [1.71, 0.75, 26.736], [6.963, 7.745, 26.74], [0.522, 0.936, 23.189], [5.588, 4.244, 25.266], [0.339, 4.247, 25.264], [8.256, 5.994, 26.364], [0.23, 4.259, 23.218], [9.869, 2.56, 22.571], [5.626, 9.272, 17.881], [2.712, 2.282, 22.707], [4.584, 6.019, 21.608], [4.153, 4.243, 26.79], [5.587, 0.743, 25.267], [9.4, 0.746, 26.792], [5.496, 0.663, 23.185], [1.748, 9.495, 24.782], [8.208, 1.407, 22.674], [9.403, 4.245, 26.789], [1.281, 2.542, 21.345], [1.52, 9.078, 20.623], [9.719, 2.498, 24.974], [3.114, 8.128, 22.737], [8.354, 7.221, 22.624], [8.254, 9.493, 26.365], [9.724, 9.498, 24.976], [4.471, 2.493, 24.976], [8.008, 9.148, 22.876], [5.848, 4.168, 23.144], [6.998, 5.996, 24.78], [9.722, 5.996, 24.97], [1.369, 5.884, 21.512], [4.003, 2.411, 19.307], [5.868, 7.894, 23.133], [9.99, 5.965, 22.216], [8.253, 2.495, 26.367], [4.472, 9.492, 24.974], [6.999, 9.49, 24.783], [6.962, 4.247, 26.736], [1.712, 7.744, 26.733], [1.525, 9.7, 18.807], [1.748, 5.992, 24.777], [1.262, 9.455, 22.5], [7.62, 10.464, 18.632], [4.473, 5.993, 24.973], [0.336, 0.749, 25.266], [2.126, 3.492, 19.049], [3.129, 4.147, 23.117], [0.88, 5.793, 18.028], [4.626, 9.42, 22.302], [6.333, 2.32, 22.396], [9.404, 7.743, 26.786], [5.295, 1.038, 18.689], [0.339, 7.744, 25.261], [5.591, 7.742, 25.267], [3.003, 5.992, 26.362], [3.002, 2.495, 26.365], [4.152, 7.742, 26.79], [6.762, 5.871, 22.541], [3.004, 9.492, 26.364], [6.996, 2.494, 24.784], [6.959, 0.744, 26.736], [2.749, 6.059, 22.79], [5.831, 5.062, 16.814], [9.28, 10.394, 16.674], [7.414, 3.002, 17.451], [0.003, 8.538, 18.091], [8.873, 8.82, 17.708], [2.993, 0.191, 22.544], [0.219, 10.375, 14.62], [4.617, 8.589, 18.852], [10.304, 2.816, 18.179], [7.26, 4.074, 14.957], [6.913, 2.016, 20.578], [9.808, 10.071, 12.004], [7.59, 4.372, 16.74], [0.012, 3.268, 16.723], [7.989, 5.518, 18.219], [6.467, 0.629, 16.42], [6.283, 0.247, 17.81], [2.296, 1.112, 19.351], [5.19, 7.174, 18.827], [3.235, 8.725, 18.231], [4.694, 5.756, 19.896], [1.286, 0.189, 16.872], [9.468, 4.278, 16.317], [4.537, 4.361, 16.373], [8.112, 6.354, 19.487], [10.31, 1.98, 15.815], [5.095, 4.175, 19.56], [10.492, 0.601, 12.969], [8.086, 7.864, 19.146], [0.662, 2.098, 19.653], [4.253, 2.31, 21.336], [2.154, 4.904, 17.927], [4.222, 3.135, 17.218], [8.493, 7.864, 16.525], [9.398, 6.049, 20.251], [4.691, 4.046, 14.828], [1.427, 3.739, 16.506], [9.56, 2.382, 20.59], [9.545, 9.79, 21.798], [6.896, 6.068, 20.438], [3.393, 5.39, 16.58], [0.049, 0.417, 16.059]]}, "structure_after_r2SCAN": {"cell_angstrom": [10.5, 10.5, 32.0], "elements": "O O O Si O Si Si Si O O O O O O Si O Si Si O O O O O O Si O Si O O Si Si Si O Si O O O Si Si O O O O O O O O Si O O O Si O Si O O O O O O Si O Si O Si O Si O Si O Si O O O O O O O Hf O O O O O O Hf Hf Hf O Hf O Hf O O Hf O O O O O O O O O O Hf O O Hf O O O O Hf O Hf Hf O O O O Hf O Hf O O Hf O O O Hf Hf O O Hf Hf Hf Hf O Hf Hf O O Hf O O O O V O O P O O O O V P O O P O O O V O O P P O O V O V O V O O O O O O O O O P", "tags": "101000111111111001111000110001010101111100111011101011100000001001110000112112112122122211111222121211211222112211112222212112211111212222212221111111111111111111111111111111111111111111", "positions_angstrom": [[5.322, 7.81, 11.55], [4.009, 0.845, 5.805], [9.581, 2.1, 12.966], [4.506, 9.771, 5.92], [3.148, 3.468, 6.272], [2.521, 4.906, 6.868], [3.116, 4.816, 9.786], [8.802, 3.021, 9.277], [6.237, 10.31, 12.4], [9.885, 6.46, 11.437], [8.53, 4.283, 12.216], [0.874, 8.181, 10.17], [1.612, 5.292, 10.185], [7.472, 6.05, 10.602], [5.444, 1.208, 12.301], [4.399, 2.02, 8.165], [7.486, 9.611, 6.111], [4.106, 1.943, 9.766], [3.902, 0.936, 12.718], [3.167, 0.665, 10.174], [7.753, 8.26, 11.97], [7.993, 0.663, 5.97], [10.472, 0.589, 6.354], [8.596, 8.468, 5.697], [6.402, 9.025, 11.461], [4.39, 5.564, 10.468], [9.773, 7.464, 6.253], [3.448, 8.718, 5.208], [9.188, 4.302, 8.382], [2.756, 0.413, 11.722], [3.411, 1.947, 6.867], [7.28, 4.569, 11.24], [0.634, 7.739, 5.363], [9.833, 3.39, 12.011], [2.069, 1.305, 7.525], [1.426, 1.246, 12.116], [1.871, 6.846, 12.155], [8.537, 7.236, 10.984], [0.838, 5.738, 11.56], [7.4, 3.46, 10.025], [2.666, 6.396, 6.16], [0.243, 10.16, 8.75], [8.844, 8.289, 9.796], [3.244, 3.259, 10.143], [0.599, 4.343, 12.373], [9.349, 5.873, 6.18], [6.12, 9.652, 9.945], [2.157, 8.065, 11.1], [2.436, 9.366, 11.994], [8.902, 1.745, 8.248], [5.382, 1.825, 10.775], [9.834, 4.478, 6.893], [3.315, 7.839, 10.0], [6.132, 3.748, 13.767], [9.894, 2.843, 10.472], [1.863, 9.152, 7.049], [10.144, 7.732, 7.829], [6.03, 9.548, 5.338], [9.42, 3.087, 6.088], [0.948, 4.583, 7.042], [9.185, 1.55, 6.648], [3.348, 5.159, 8.226], [4.75, 7.114, 10.201], [7.209, 9.273, 7.674], [2.166, 7.961, 5.934], [6.125, 2.195, 13.357], [10.265, 8.655, 9.137], [6.065, 4.525, 12.328], [1.078, 0.036, 7.41], [4.611, 9.432, 7.517], [5.838, 8.989, 8.472], [5.655, 7.423, 8.86], [7.135, 9.666, 21.107], [10.604, 0.422, 19.123], [1.959, 4.14, 26.42], [4.776, 9.09, 19.944], [0.624, 7.607, 22.873], [4.398, 0.63, 26.47], [8.508, 0.501, 20.213], [8.651, 4.465, 22.056], [1.994, 2.393, 24.464], [3.38, 5.642, 19.091], [1.958, 0.64, 26.417], [7.211, 7.634, 26.421], [0.747, 0.861, 22.864], [5.836, 4.134, 24.947], [0.588, 4.136, 24.945], [8.504, 5.883, 26.045], [0.491, 4.141, 22.904], [10.032, 2.497, 22.246], [5.746, 9.184, 17.531], [2.869, 2.161, 22.418], [4.862, 5.926, 21.32], [4.401, 4.132, 26.471], [5.836, 0.632, 24.948], [9.649, 0.635, 26.473], [5.726, 0.541, 22.867], [1.996, 9.384, 24.463], [8.393, 1.32, 22.312], [9.652, 4.134, 26.47], [1.464, 2.43, 21.03], [1.72, 8.973, 20.309], [9.967, 2.387, 24.655], [3.353, 8.014, 22.415], [8.604, 7.107, 22.321], [8.502, 9.382, 26.046], [9.972, 9.388, 24.657], [4.719, 2.382, 24.657], [8.222, 9.03, 22.555], [6.11, 4.063, 22.82], [7.246, 5.885, 24.461], [9.97, 5.885, 24.651], [1.626, 5.798, 21.227], [4.175, 2.323, 19.026], [6.118, 7.785, 22.814], [10.254, 5.874, 21.909], [8.501, 2.384, 26.048], [4.721, 9.381, 24.655], [7.247, 9.379, 24.464], [7.211, 4.136, 26.417], [1.96, 7.633, 26.414], [1.692, 9.598, 18.502], [1.997, 5.881, 24.458], [1.469, 9.362, 22.182], [7.74, 10.359, 18.312], [4.721, 5.882, 24.654], [0.585, 0.638, 24.947], [2.253, 3.398, 18.813], [3.375, 4.015, 22.78], [1.054, 5.729, 17.846], [4.841, 9.31, 21.982], [6.49, 2.204, 22.038], [9.652, 7.633, 26.467], [5.424, 0.959, 18.328], [0.588, 7.634, 24.942], [5.839, 7.632, 24.948], [3.252, 5.882, 26.043], [3.251, 2.384, 26.046], [4.401, 7.632, 26.471], [7.018, 5.764, 22.227], [3.252, 9.381, 26.045], [7.244, 2.383, 24.464], [7.208, 0.633, 26.417], [3.018, 5.938, 22.492], [6.002, 5.067, 16.652], [9.476, 10.453, 16.476], [7.546, 2.961, 17.192], [0.15, 8.477, 17.755], [9.021, 8.82, 17.415], [3.212, 0.081, 22.226], [0.27, 10.25, 14.349], [4.781, 8.486, 18.543], [10.482, 2.685, 17.84], [7.36, 4.112, 14.742], [7.089, 1.882, 20.229], [9.776, 10.137, 11.754], [7.773, 4.331, 16.497], [0.216, 3.193, 16.418], [8.266, 5.481, 17.908], [6.631, 0.538, 16.089], [6.416, 0.15, 17.472], [2.481, 1.008, 19.021], [5.381, 7.084, 18.552], [3.389, 8.584, 17.941], [4.959, 5.628, 19.618], [1.514, 0.058, 16.531], [9.636, 4.155, 15.985], [4.684, 4.431, 16.209], [8.357, 6.316, 19.186], [10.641, 1.915, 15.473], [5.379, 4.037, 19.344], [10.453, 0.608, 12.79], [8.276, 7.818, 18.845], [0.86, 2.015, 19.351], [4.438, 2.178, 21.036], [2.322, 4.836, 17.7], [4.314, 3.204, 17.034], [8.607, 7.92, 16.2], [9.645, 6.032, 19.946], [4.783, 4.095, 14.68], [1.613, 3.742, 16.251], [9.749, 2.3, 20.25], [9.753, 9.694, 21.494], [7.148, 5.976, 20.12], [3.552, 5.468, 16.409], [0.252, 0.35, 15.783]]}, "run_times": ["melt and quench of 2 cells with the learned potential PET-MAD, 64 runs (186 atoms): 2,482 to 6,458 s each on 4 vCPUs (AMD EPYC, Intel Xeon).", "r²SCAN relaxation, 127 runs (186 atoms): 178 to 1,046 s each on 16 vCPUs (AMD EPYC, Intel Xeon).", "HSE06 single point, 4 runs (186 atoms): 775 to 1,343 s each on 16 vCPUs (AMD EPYC, Intel Xeon)."]}